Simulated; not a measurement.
{"formula": "Na2CdSn", "space_group": "P6_3/mmc", "property": "optical response and colour of a metal", "method": {"name": "r²SCAN", "program": "dft", "known_error": "In our tests on 21 metals, its reflectance near 633 nm missed the measured one by 4 percentage points in the median, but by 19 to 28 in copper, TiN and AuAl₂, and in an earlier test by 38 in VN."}, "notes": ["The spectrum is that of independent particles, without local fields or spin–orbit coupling. The free electrons' damping isn't calculated, but taken as 0.1 eV. The transitions between bands are smeared by 0.1 eV, and their lifetimes, which would smooth peaks and dips, are left out.", "A reflectance is a flat surface's at normal incidence, and the colour is that of its mirror reflection in daylight. They and ε are means over polarisations. The film is free-standing and has that mean ε, and the sunlight is AM1.5G. The sphere is far smaller than the wavelength, and a value for a range is a mean over photon energy."], "caution": "Some of these results are doubtful; see the notes after them.", "values": {"unscreened_plasma_energy_of_free_electrons_eV": null, "polarisation_of_plasmon_and_onset": "none, as they are those of the mean ε", "lowest_plasmon_eV": null, "interband_onset_eV": null, "reflectance_percent": {"450 nm": 58, "550 nm": 55, "633 nm": 47, "650 nm": 47}, "permittivity_at_633_nm": {"ε1": 16, "ε2": 20}, "interband_ε2": {"0.5 eV": 10, "0.75 eV": 6.6, "1 eV": 7.9, "1.25 eV": 9.2, "1.5 eV": 12, "2 eV": 21, "3 eV": 17, "5 eV": 4.7}, "colour_CIELAB": {"L*": 78, "a*": -5, "b*": -4, "C*": 6}, "sunlight_absorbed_by_an_opaque_piece_percent": 52, "daylight_through_a_10_nm_film_percent": 15, "width_of_hyperbolic_range_eV": 0.0, "absorption_of_a_small_sphere_in_water_um2_per_um3": {"400 to 700 nm": 9.8, "700 to 1350 nm": 2.2}, "mean_interband_ε2_from_800_to_2500_nm": 8.6}, "structure": {"cell": {"a": 4.997, "c": 10.067}, "sites": [["Na", "4f", "1/3", "2/3", 0.5828], ["Cd", "2b", 0, 0, 0.25], ["Sn", "2c", "1/3", "2/3", 0.25]], "relaxed_in": "r²SCAN", "starting_structure": "a measured one from the Crystallography Open Database"}, "ground_state": {"method": "r²SCAN", "program": "dft", "energy_above_hull_meV_per_atom": 0, "magnetic_order": "none"}, "notes_on_the_results": {"notes": ["In this method it is a semimetal, whose few free carriers depend on how the Fermi level is smeared. Their plasma energy comes out about 0.9 eV (1.1 across c and 0.6 along c), which is too rough to count as a value, and the plasmon gets none either.", "Up to 8 eV, the mean ε₂ of the transitions between bands has local peaks of 31 at 2.2 eV and 4.9 at 4.9 eV. It is already over 1 at 0.3 eV, the lowest energy that is looked at, so no onset is given.", "At 633 nm, by axis, ε is 20 + 27i across c and 9.5 + 7.5i along c. Depending on the polarisation, it reflects 54% across c and 33% along c, a contrast of 21 points.", "The absorption of a small sphere of it in water has no strong, clear peak between 0.5 and 5 eV, but rises to 160 μm² per μm³ by 5 eV. The sphere's plasmon needs ε₁ near −3.5 and a small ε₂.", "From 4.14 eV to 5.00 eV, ε₁ is negative for one polarisation and positive for another, and that is the widest of several such stretches. But to count as hyperbolic it has to be larger in size than ε₂ in both, and no such range is 0.05 eV wide. Within that stretch it comes nearest at 4.60 eV, where ε is −5.1 + 3.0i across c and 3.7 + 5.6i along c.", "The remaining notes are on the crystal's structure and ground state.", "Only estimates put some other structures of this formula higher, so one may still be lower. They rest partly on a stored DFT result in the DFT code's r²SCAN+rVV10, shifted by a fit to the scale of the DFT code's r²SCAN, and partly on a structure that a learned potential relaxed, and DFT didn't.", "The ground state's bands, in r²SCAN, touch or overlap only slightly, and that functional can close a real gap."]}, "run_times": {"this_property": ["r²SCAN single point with independent-particle optics (8 atoms, 405 k-points, 60 empty bands): 26 min on 4 vCPUs (AMD EPYC)."]}}